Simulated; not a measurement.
{"formula": "La5ZnGa4", "space_group": "P4/mmm", "property": "optical response and colour of a metal", "method": {"name": "r²SCAN", "program": "dft", "known_error": "In our tests on 21 metals, its reflectance near 633 nm missed the measured one by 4 percentage points in the median, but by 19 to 28 in copper, TiN and AuAl₂, and in an earlier test by 38 in VN."}, "notes": ["The spectrum is that of independent particles, without local fields or spin–orbit coupling. The free electrons' damping isn't calculated, but taken as 0.1 eV. The transitions between bands are smeared by 0.1 eV, and their lifetimes, which would smooth peaks and dips, are left out.", "A reflectance is a flat surface's at normal incidence, and the colour is that of its mirror reflection in daylight. They and ε are means over polarisations. The film is free-standing and has that mean ε, and the sunlight is AM1.5G. The sphere is far smaller than the wavelength, and a value for a range is a mean over photon energy. The dip is the lowest clear local minimum from 390 to 750 nm, and its place is only rough.", "r²SCAN misplaces the f levels of La, so the transitions from or to them are unreliable.", "The lowest plasmon is taken as the first energy at which ε₁ rises through zero with an ε₂ under 2, or under 5 if that zero is sharp. The strongest peak of energy loss can lie far higher. Over 8 eV ε₁ often grazes zero, so the plasmon can be many eV wide, and another zero could have counted. Its energy hasn't been tested against measurement."], "values": {"unscreened_plasma_energy_of_free_electrons_eV": 3.29, "least_unscreened_plasma_energy_over_polarisations_eV": 2.98, "polarisation_of_plasmon_and_onset": "across c", "lowest_plasmon_eV": 12.42, "interband_onset_eV": null, "reflectance_percent": {"450 nm": 62, "550 nm": 63, "633 nm": 58, "650 nm": 59}, "permittivity_at_633_nm": {"ε1": -2.5, "ε2": 24}, "dip_in_reflectance": {"wavelength_nm": 630, "reflectance_percent": 58}, "interband_ε2": {"0.5 eV": 26, "0.75 eV": 26, "1 eV": 44, "1.25 eV": 49, "1.5 eV": 36, "2 eV": 24, "3 eV": 10, "5 eV": 6.8}, "plasmonic_quality_−ε1/ε2_at_633_nm": 0.11, "colour_CIELAB": {"L*": 83, "a*": -4, "b*": 0, "C*": 4}, "sunlight_absorbed_by_an_opaque_piece_percent": 38, "daylight_through_a_10_nm_film_percent": 18, "width_of_hyperbolic_range_eV": 0.0, "absorption_of_a_small_sphere_in_water_um2_per_um3": {"400 to 700 nm": 16, "700 to 1350 nm": 3.7}, "mean_interband_ε2_from_800_to_2500_nm": 37}, "structure": {"cell": {"a": 3.744, "c": 19.116}, "sites": [["La", "1a", 0, 0, 0], ["La", "2g", 0, 0, 0.2004], ["La", "2g", 0, 0, 0.4], ["Zn", "1d", 0.5, 0.5, 0.5], ["Ga", "2h", 0.5, 0.5, 0.1002], ["Ga", "2h", 0.5, 0.5, 0.3031]], "relaxed_in": "r²SCAN", "starting_structure": "a calculated one from the Alexandria database"}, "ground_state": {"method": "r²SCAN", "program": "dft", "energy_above_hull_meV_per_atom": 59, "magnetic_order": "none"}, "notes_on_the_results": {"notes": ["The free electrons' plasma energy is 3.29 eV (3.4 across c and 3.0 along c). The plasmon is given for light polarised across c, where the crystal conducts best. That polarisation's ε₁ first rises through zero at 0.57 eV, but with an ε₂ of 25 that is too damped to count as a plasmon. The lowest zero that is sharp, or has little loss, is the plasmon at 12.42 eV.", "Up to 8 eV, the mean ε₂ of the transitions between bands has local peaks of 50 at 1.2 eV and 7.1 at 5.1 eV. For light polarised across c, the ε₂ of the transitions between bands is already over 1 at 0.3 eV, the lowest energy that is looked at, so no onset is given. A clear window, in which it stays under 1 just above the plasmon, is looked for only where the plasmon lies under 5 eV.", "Between 0.5 and 5 eV, a small sphere of it in water absorbs with its most prominent peak at 4.36 eV, where its cross-section for each volume is 90 μm² per μm³ and ε is −2.4 + 4.7i for the polarisation that absorbs most. The sphere's plasmon needs ε₁ near −3.5 and a small ε₂."]}, "run_times": {"this_property": ["r²SCAN single point with independent-particle optics (10 atoms, 256 k-points, 128-point k-mesh for the optics, 197 bands, k·p interpolation between the k-points): 3.4 min on 4 vCPUs (AMD EPYC)."]}}